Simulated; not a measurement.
{"formula": "Nb2Ni9Zn", "space_group": "P4/mmm", "property": "orbital make-up of the electronic states", "method": {"name": "r²SCAN, with Löwdin's projections of the states", "program": "our DFT code", "known_error": "In our tests on 61 crystals, our DFT code and VASP agreed within 0.05 eV on a centre and 1 point on a share nine times in ten, but another choice of orbitals often changes a share by 10 to 60% of itself, and typically moves a centre by 0.1 eV, or by 0.3 for an early metal's d and 0.7 for a metal's p."}, "notes": ["Our DFT code projects the states on free atoms' orbitals, made orthogonal by Löwdin's method, and our own script averages over energy, so counts and shares are approximate.", "A shell's centre is the mean energy of the middle 80% of its filled states, over all its element's atoms, and its marks are the means around their 10% and 90% points. Its count includes its share of the bonds, so a formally empty shell has one too.", "In our tests against measurement (in arXiv:1505.05245 and arXiv:2007.11150), r²SCAN put the d states of Zn and Cd 1.6 to 3.2 eV too high.", "Energies are from the Fermi level, and states are counted down to −12 eV, or −17 for Nb 4d and Zn 3d. A shell may have gaps between its marks, so its centre is a mean and needn't be a level. Weight in a distant band can pull a mark far out, and the centre too.", "Densities of states are of both spins, and are converged to about 5%, except beside narrow peaks and in dips. Those at the Fermi level are averaged over about 0.1 eV, so beside a steep edge they take in its tail.", "The rest of the states lies in shells that aren't named, such as most elements' outer s, or in no orbital, as between the atoms. Most metals' empty p shells aren't projected on, so their neighbours' counts and shares take in part of that weight."], "values": {"filled_shells": {"Nb 4d": {"electrons_per_atom": 4.4, "centre_eV": -3.98, "lower_mark_eV": -5.7, "upper_mark_eV": -1.7}, "Ni 3d": {"electrons_per_atom": 8.8, "centre_eV": -2.55, "lower_mark_eV": -4.3, "upper_mark_eV": -1.1}, "Zn 3d": {"electrons_per_atom": 10.0, "centre_eV": -7.57, "lower_mark_eV": -7.7, "upper_mark_eV": -6.8}}, "states_at_the_fermi_level_per_eV_per_atom": 0.18, "mean_states_per_eV_per_atom_in_ranges_from_the_fermi_level": {"−1.5 to 0 eV": 0.88, "−0.3 to 0 eV": 0.083, "0 to 0.3 eV": 0.91, "0 to 1.5 eV": 0.88}, "shares_at_the_fermi_level_percent": {"Ni 3d": 45, "Nb 4d": 32, "the rest": 23}, "states_at_the_fermi_level_per_eV_per_atom_of_its_element": {"Nb 4d": 0.34, "Ni 3d": 0.1, "Zn 3d": 0.001}}, "structure": {"cell": {"a": 3.618, "c": 10.71}, "sites": [["Nb", "2g", 0, 0, 0.3245], ["Ni", "1c", 0.5, 0.5, 0], ["Ni", "2e", 0, 0.5, 0.5], ["Ni", "2h", 0.5, 0.5, 0.333], ["Ni", "4i", 0, 0.5, 0.1631], ["Zn", "1a", 0, 0, 0]], "relaxed_in": "r²SCAN", "starting_structure": "a calculated one from the Alexandria database"}, "ground_state": {"method": "r²SCAN", "program": "our DFT code", "energy_above_hull_meV_per_atom": 14, "magnetic_order": "none"}, "notes_on_the_results": {"notes": ["Within 1.5 eV of the Fermi level the density of states, per eV and atom and averaged over about 0.1 eV, is highest (1.76) at −1.05 eV. Within 1.5 eV of the Fermi level it is lowest (0.064) at −0.25 eV."]}, "run_times": {"this_property": ["Our DFT code, r²SCAN single point with density of states (12 atoms, 400 k-points, 1,944-point k-mesh for the density of states): 34 s on 16 vCPUs (AMD EPYC)."]}}